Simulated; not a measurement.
{"molecule": "PbCl4", "what": "The cross section and rate for the ionisation of lead tetrachloride by electrons, with its polarisability, in the gas", "formula": "Cl4Pb", "about": "Each species is calculated as one molecule in vacuum, in its lowest form found. Molecules are chosen to fill series, and some have never been made.", "series": ["The ions of MCl4, in the gas", "The ions of PbX4, in the gas", "The ions of PbClₙ, in the gas"], "method": {"structure": "The lowest form found of the neutral, a singlet, from starts that the learned potential OrbMol-v2 proposed. It was relaxed in ωB97X-D3(BJ), in PySCF.", "cross_section": "The binary-encounter-Bethe (BEB) model of Kim and Rudd (Phys. Rev. A 50, 3954), a formula with no fitted constant, on the binding and kinetic energies of Hartree–Fock orbitals from PySCF 2.15.1. Those are in def2-TZVP. The level with the largest share (46%) of the orbital that ωB97X-D3(BJ)'s ion lacks is moved to ωB97M-V's vertical ionisation energy, as is any that lies above that, and the others keep Hartree–Fock's energies, which are often too deep. The rates depend strongly on those levels, so they're rougher than the peak. It's the total over all the ions that a collision gives, but leaves out excitation followed by autoionisation. Orbitals of like energies are listed together. Atoms beyond Ne have that basis uncontracted, and SBKJC core potentials, after Huo and Kim (Chem. Phys. Lett. 319, 576). Ionisation from those cores is left out. Pb's 5d shell would add 13% to PbF2's peak.", "on_G₀W₀'s_levels": "The same sum, on ωB97X-D3(BJ)'s orbitals in that basis, with their binding energies from PySCF's G₀W₀ (density-fitted, by analytic continuation), and with no level moved. Each estimates a band of the photoelectron spectrum, without spin–orbit coupling, though beyond about 20 eV a real band often breaks up into satellites. Levels that DFT puts deeper than 40 eV only keep DFT's energies, and are marked so. A level's make-up is Löwdin's, in the free atoms' orbitals.", "dipole_and_polarisability": "ωB97M-V without its VV10 term, in PySCF, with all electrons in x2c-TZVPPall and diffuse functions. The polarisability is the electronic part alone, from the dipole in small static fields."}, "checks_against_measurements": ["On 13 measured peak cross sections of main-group molecules (etchants, CO2 and halides of Si, Ga, Ge and Sn), BEB on Hartree–Fock's levels is off by a mean of 1.54 Å² (20.6%), and it misses the limits that were set beforehand (20% in values, 50% in their differences, and 85% of those with the right sign). Its mean signed error is -9.8%, and its largest is 3.71 Å². Its differences between related molecules are 38% off, and 10 of the 11 that are clearly not zero have the right sign. On those 13, BEB on G₀W₀'s levels is off by 22.7%, and misses the limits too. On 7 more (alcohols, oxides of nitrogen and C2H2), which are too few to judge, the two are off by 12.5% and 20.6%, or 16.1% and 19.5% with a rough value for SiMe4.", "The rates, and the cross sections away from the peak, aren't checked.", "On 240 measured photoelectron bands up to 20 eV, of 50 small closed-shell molecules with no metal (matched in order), G₀W₀ is off by a mean of 0.24 eV (1.6%) and at most 1.0 eV, which passes the limit of 3% that was set beforehand. On 58 measured first bands of closed shells, many with heavy atoms, G₀W₀ is off by a mean of 0.15 eV (1.3%) and at most 0.5 eV, which passes the limit of 3% that was set beforehand. Radicals' aren't checked.", "On 16 measured polarisabilities (of hydrides, halides, three metallocenes and OsO4), ωB97M-V is off by a mean of 0.31 Å³ (3.6%), which passes the limit of 6% that was set beforehand, as do its trends. It had no case like this one, so this counts as unchecked."], "vertical_ionisation_energy_eV": {"ωB97M-V": 12.05, "PBE0-D3(BJ)": 11.59, "r²SCAN-D4": 11.18, "B2GP-PLYP-D3(BJ)": 12.0, "CCSD(T)": 12.04}, "Hartree–Fock_orbitals_[binding_eV,kinetic_eV,electrons]": [[13.2, 23.6, 6], [13.3, 23.9, 6, "moved to the ionisation energy"], [13.6, 22.3, 4], [14.9, 19.8, 6], [19.6, 15.1, 2], [29.9, 14.6, 6], [30.9, 12.6, 2]], "BEB_cross_section_Å²": {"15 eV": 1.53, "20 eV": 5.51, "30 eV": 10.6, "50 eV": 14.6, "70 eV": 15.3, "100 eV": 14.6, "200 eV": 11.2, "500 eV": 6.39, "1000 eV": 3.82}, "its_peak": {"eV": 69, "Å²": 15.3}, "BEB_rate_coefficient_for_Maxwellian_electrons_m³_per_s": {"kT = 2 eV": {"value": 2e-16, "with_the_methods'_highest_and_lowest_ionisation_energies": [2e-16, 2.8e-16]}, "kT = 3 eV": {"value": 2.3e-15, "with_the_methods'_highest_and_lowest_ionisation_energies": [2.3e-15, 2.8e-15]}, "kT = 5 eV": {"value": 1.8e-14, "with_the_methods'_highest_and_lowest_ionisation_energies": [1.8e-14, 2.1e-14]}, "kT = 10 eV": {"value": 1e-13, "with_the_methods'_highest_and_lowest_ionisation_energies": [1e-13, 1.1e-13]}}, "on_G₀W₀'s_levels": {"G₀W₀_levels_[binding_eV,kinetic_eV,electrons,make-up]": [[12.4, 23.9, 12, "100% Cl 3p"], [12.7, 22.4, 4, "100% Cl 3p"], [14.1, 19.9, 6, "81% Cl 3p"], [18.3, 15.2, 2, "43% Cl 3p, 38% Pb 6s"], [25.4, 14.8, 6, "89% Cl 3s"], [26.3, 12.2, 2, "79% Cl 3s"]], "BEB_cross_section_Å²": {"15 eV": 2.04, "20 eV": 6.35, "30 eV": 11.9, "50 eV": 16.1, "70 eV": 16.7, "100 eV": 15.9, "200 eV": 12.1, "500 eV": 6.83, "1000 eV": 4.07}, "its_peak": {"eV": 67, "Å²": 16.7}, "BEB_rate_coefficient_for_Maxwellian_electrons_m³_per_s": {"kT = 2 eV": 2.5e-16, "kT = 3 eV": 2.7e-15, "kT = 5 eV": 2.1e-14, "kT = 10 eV": 1.2e-13}, "agreement": "Its first level, at 12.41 eV, is 3% above ωB97M-V's vertical ionisation energy without its spin–orbit shift. Its peak is 9% above that on Hartree–Fock's levels, and its rate at kT = 3 eV is 19% above theirs."}, "in_ωB97M-V": {"dipole_moment_D": 0.02, "mean_polarisability_Å³": 15.5}, "atoms_in_ωB97X-D3(BJ)_Å": "Pb 0.000 0.000 0.000; Cl 0.563 -2.283 0.125; Cl 0.100 0.713 -2.241; Cl 1.522 1.258 1.282; Cl -2.178 0.323 0.832", "run_times": ["ωB97X-D3(BJ) relaxations of a neutral species, with its vibrations, and its single points in four functionals and with spin–orbit coupling, and its ions at that structure, its Hartree–Fock orbitals and its dipole in small fields, in PySCF (5 atoms): 653 s on 8 vCPUs (AMD EPYC).", "ωB97X-D3(BJ) single points of a neutral and its cation, with the neutral's Hartree–Fock orbitals and G0W0 levels, in PySCF (5 atoms): 102 s on 4 vCPUs (AMD EPYC)."]}